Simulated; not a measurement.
{"formula": "PdPt4Ag", "space_group": "P4/mmm", "property": "relaxed structure and formation energy", "method": {"name": "r²SCAN", "program": "dft", "known_error": "On alloys and other crystals with few anions or none in our tests, it missed measured formation enthalpies by 0.05 eV per atom and volumes by 1.5% on average. Its competing phases and elements may have used any of our builds. Put on one zero, their energies agreed within 0.13 meV per atom in nine of ten, but about one magnetic run in fifty ended in another state."}, "notes": ["A learned potential took the relaxation's first steps, and DFT finished it. No distortion of lower symmetry was looked for, except any that an order of spins or orbitals brings, so the crystal may be unstable against one.", "The values with spin–orbit coupling rest on a further run, with no atom moved and the spins started along c. All the others leave it out.", "The hull is built from a list of measured and predicted phases of these elements, in the same method. Most of those were relaxed by a learned potential and then loosely by DFT, which in a few left the potential's cell as it was.", "In our tests the cohesive energies of 22 transition metals missed by 0.4 eV per atom on average, and a compound carries its elements' errors in proportion.", "The states at the Fermi level are averaged over about 0.1 eV.", "A label such as Pt1 counts that element's sites, in the structure's order.", "The formation energy is relative to fcc Pd (ferromagnetic in r²SCAN, unlike the real metal; the moments lower that metal by about 10 meV per Pd atom), fcc Pt and fcc Ag.", "Our list of phases has no other structure of this formula, so none was compared."], "caution": "Some of these results are doubtful; see the notes after them.", "values": {"formation_energy_eV_per_atom": -0.004, "energy_above_hull_meV_per_atom": 43, "cohesive_energy_eV_per_atom": 4.95, "band_gap_eV": 0.0, "states_at_fermi_level_per_eV_per_atom": 1.32, "unenhanced_sommerfeld_coefficient_mJ_per_K2_per_mol_of_atoms": 3.1, "density_g_per_cm3": 17.75, "volume_Å3_per_atom": 15.5, "magnetic_order": "ferromagnetic", "kind_of_order_is_decided_in_this_method": false, "net_moment_μB_per_formula_unit": 0.74, "formation_energy_with_spin_orbit_eV_per_atom": -0.006, "band_gap_with_spin_orbit_eV": 0.0, "dimensions_of_bonding": 3, "is_polar": false, "nearest_neighbours_Å": {"Ag–Ag": 2.77, "Pd–Pt": 2.77, "Pt–Pt": 2.77}, "neighbours": {"Pd": "8 Pt at 2.77 Å and 4 Pd at 2.77 Å [cuboctahedron]", "Pt1": "8 Pt (4 at 2.77 and 4 at 2.78 Å) and 4 Ag at 2.89 Å [cuboctahedron]", "Pt2": "4 Pd at 2.77 Å and 8 Pt (4 at 2.77 and 4 at 2.78 Å) [cuboctahedron]", "Ag": "4 Ag at 2.77 Å and 8 Pt at 2.89 Å [cuboctahedron]"}, "lowest_mixture_of_other_formulas": [{"formula": "PdPt3", "space_group": "Cmmm", "share_of_atoms": 0.667, "formation_energy_eV_per_atom": -0.03, "structure_is_from": "Alexandria"}, {"formula": "PtAg", "space_group": "R-3m", "share_of_atoms": 0.333, "formation_energy_eV_per_atom": -0.082, "structure_is_from": "the Materials Project"}], "energy_above_that_mixture_meV_per_atom": 43}, "structure": {"cell": {"a": 2.774, "c": 12.088}, "sites": [["Pd", "1a", 0, 0, 0], ["Pt", "2g", 0, 0, 0.3249], ["Pt", "2h", 0.5, 0.5, 0.1615], ["Ag", "1d", 0.5, 0.5, 0.5]], "relaxed_in": "r²SCAN", "before_relaxation": {"source": "a calculated one from the Alexandria database", "space_group": "P4/mmm", "cell": {"a": 2.796, "c": 12.189}, "sites": [["Pd", "1a", 0, 0, 0], ["Pt", "2g", 0, 0, 0.3248], ["Pt", "2h", 0.5, 0.5, 0.1616], ["Ag", "1d", 0.5, 0.5, 0.5]]}}, "notes_on_the_results": {"notes": ["The magnetic order is undecided, since the lowest states are too close to rank with confidence. DFT often gives a metal weak moments that the real one lacks, so this one's may not be real.", "Its states at the Fermi level have no value with spin–orbit coupling, since the ground state and the further runs with it and without it don't all have the same net moment, which may or may not be the coupling's doing."]}, "run_times": {"relaxation_and_ground_state": ["The learned potential PET-MAD, first guess at the structure, which DFT may not use (6 atoms): 11 s on 4 vCPUs (AMD EPYC).", "r²SCAN single point, 10 runs: from 8 s (6 atoms, 484 k-points, light settings) to 38 s (12 atoms, 242 k-points, spin-polarised, light settings) on 4 vCPUs (AMD EPYC), summing to 3.4 min.", "r²SCAN single point (12 atoms, 256 k-points, spin-polarised, light settings): 15 s on 16 vCPUs (AMD EPYC).", "r²SCAN relaxation, 4 runs (6 atoms): from 9 s (900 k-points, 4 steps) to 24 s (900 k-points, spin-polarised, 5 steps) on 16 vCPUs (AMD EPYC), summing to 63 s.", "r²SCAN single point (12 atoms, 256 k-points, spin-polarised, light settings): 27 s on 16 vCPUs (AMD EPYC).", "r²SCAN single point with band energies (6 atoms, 900 k-points, bands at 241 k-points, spin-polarised): 17 s on 16 vCPUs (AMD EPYC).", "r²SCAN single point with density of states, 2 runs (6 atoms, 363 k-points, 2,904-point k-mesh for the density of states, spin-polarised): 16 s each on 16 vCPUs (AMD EPYC).", "r²SCAN+SOC single point with density of states (6 atoms, 363 k-points, 2,904-point k-mesh for the density of states): 27 s on 16 vCPUs (AMD EPYC).", "Together these used 63 vCPU-minutes."]}}